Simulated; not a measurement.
{"formula": "Cu2ZnGeS4", "space_group": "Pmn2_1", "property": "point defect", "of": {"defect": "N on S's site", "site": ["S", "2a", 0, 0.678, 0.3571]}, "method": {"name": "DD-RSH-CAM supercell at one k-point, with the atoms held where r²SCAN left them after a search in PBEsol, and corrected for its size", "program": "VASP 6.6.1, with our DFT code for the band gap and the permittivities, and pydefect 0.10.1 for the correction", "known_error": "Four deep acceptors' levels were 0.4 to 1.2 eV deeper than measured."}, "notes": ["Only the nearest neighbours are listed, so longer bonds may be left out.", "The remaining notes are on the crystal's structure and ground state.", "A real form can lie above another if it is made at high pressure or temperature. DFT can also misrank two forms, as r²SCAN puts rutile above anatase, and hcp Co above bcc.", "r²SCAN puts Cu's and Ag's filled d levels too high, so such a compound's gap is typically 0.6 to 1.1 eV too narrow, and can close."], "caution": "Some of these results are doubtful; see the notes after them.", "values": {"host_band_gap_eV": 2.32, "stable_charges": [0, -1], "further_charges_may_be_stable": true, "transition_levels": [{"charges": "0/-1", "above_valence_band_eV": 1.31, "below_conduction_band_eV": 1.01}]}, "structure": {"cell": {"a": 7.414, "b": 6.482, "c": 6.17}, "sites": [["Cu", "4b", 0.2492, 0.17, 0], ["Zn", "2a", 0, 0.3437, 0.4924], ["Ge", "2a", 0, 0.6672, 0.9924], ["S", "2a", 0, 0.341, 0.8723], ["S", "2a", 0, 0.678, 0.3571], ["S", "4b", 0.2441, 0.8379, 0.8686]], "relaxed_in": "r²SCAN", "starting_structure": "a calculated one from the Materials Project"}, "ground_state": {"method": "r²SCAN", "program": "our DFT code", "energy_above_hull_meV_per_atom": 6, "magnetic_order": "none"}, "notes_on_the_results": {"notes": ["Charges from +1 to −1 were calculated, in a supercell of 64 atoms whose images lie 11.6 Å apart. There, at one mean-value k-point, away from Γ, VASP relaxed eight defect structures with PBEsol, and then, with r²SCAN, the best at each charge that the defect held. A relaxation stops, often at its first step in the second functional, once it is predicted to gain under 4 meV more in the first or 8 meV in the second, and that gain is counted. One that runs out of steps may have up to 50 meV left. The size correction (after Kumagai and Oba) uses a static permittivity of 9.3 to 10.2 by axis. Of three sites it is on the one that is lowest at a charge of −1, by 0.03 and 0.10 eV in PBEsol. Its other charges were started only there, and on another site its levels may differ.", "VASP then ran DD-RSH-CAM on three of the defect's structures and on the perfect cell, with the atoms held. Those are the states that were stable in r²SCAN or might become so, and the hybrid hasn't tested any other charge. The valence-band top is the perfect cell's highest level, moved by r²SCAN's step from its k-point to the true top, and the gap of 2.3 eV is DD-RSH-CAM's by our DFT code. DD-RSH-CAM's share of exact exchange falls from 100% at short range to 13% at long range, which is the inverse of the crystal's electronic permittivity, and is half way between at 0.4 Å. In our tests DD-RSH-CAM gives Cu₂O its measured gap, but makes those of CuCl, CuBr and CuI 0.5 to 0.8 eV too wide.", "As the Fermi level rises through the gap, the defect's charge goes from 0 to −1. (0/−1) lies 1.31 eV above the valence-band top and 1.01 eV below the conduction-band bottom. No positive state was found to be stable in the gap (but no starting structure put a second hole into the first one's distortion).", "Counting from the valence-band top, the study from r²SCAN's energies, in HSE06's gap of 1.8 eV, has (0/−1) at 0.54 eV. That puts (0/−1) 1.23 eV below HSE06's conduction-band bottom. That study's energy at a charge of 0 isn't plain r²SCAN's, whose self-interaction tends to spread a carrier. The trapped hole's energy is taken from its orbital, as calculated in the same structure without that carrier.", "At a charge of −1, it has 1 Ge at 1.82 Å, 1 Zn at 1.95 Å and 2 Cu at 1.99 Å, where S had 1 Ge at 2.25 Å, 2 Cu at 2.28 Å and 1 Zn at 2.32 Å. At a charge of 0, with one unpaired electron and 79% of the atoms' spin on one Cu, it has 1 Ge at 1.85 Å, 2 Cu at 1.95 Å and 1 Zn at 1.99 Å, where S had 1 Ge at 2.25 Å, 2 Cu at 2.28 Å and 1 Zn at 2.32 Å.", "At a charge of 0, DD-RSH-CAM leaves a force of 1.3 eV/Å, net of any in the perfect cell, on an atom, so that state might gain up to some tenths of an eV by relaxing. With self-interaction taken out, the study in r²SCAN traps a hole 0.54 eV from the valence-band top, at a charge of 0. Methods can differ by half an eV or more on such a carrier, even on one structure.", "The remaining notes are on the crystal's structure and ground state.", "The crystal lies 6 meV per atom above another structure of this formula, one from our own calculations in space group I-4."]}, "run_times": {"this_property": ["Our DFT code, r²SCAN DFPT permittivity and Born charges with their ground state (16 atoms, 96 k-points, 294-point k-mesh for the density and further k-points of its own for the field's response): 2.2 min on 16 vCPUs (AMD EPYC).", "Our DFT code, RPA@r²SCAN dielectric matrix at one q-point with its ground state (16 atoms, 2 k-points, 1,237 empty bands, 150 eV screening cutoff): 55 s on 16 vCPUs (AMD EPYC).", "Our DFT code, DD-RSH-CAM single point (16 atoms, 54 k-points): 3.2 min on 16 vCPUs (AMD EPYC).", "Our DFT code, DD-RSH-CAM's screened stand-in single point with band energies (16 atoms, 54 k-points, bands at 1 k-point): 2.9 min on 16 vCPUs (AMD EPYC).", "Our DFT code, r²SCAN single point (16 atoms, 36 k-points): 16 s on 4 vCPUs (AMD EPYC).", "Our DFT code, HSE06 single point with band energies (16 atoms, 54 k-points, bands at 1 k-point): 2.0 min on 16 vCPUs (AMD EPYC).", "Our DFT code, r²SCAN single point with band energies (16 atoms, 64 k-points, bands at 4 k-points): 22 s on 4 vCPUs (AMD EPYC).", "Our DFT code, r²SCAN DFPT Γ-point phonons, permittivity and Born charges with their ground state (16 atoms, 96 k-points, 294-point k-mesh for the density and further k-points of its own for the field's response): 3.4 min on 16 vCPUs (AMD EPYC).", "pydefect, finite-size charge corrections, 12 runs: 2 to 3 s each on 4 vCPUs, summing to 27 s.", "Its runs, timed or not, include those on the perfect crystal, and the semilocal search for the defect's structures."]}}